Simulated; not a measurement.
{"formula": "Rb2Tl2SnBr6", "space_group": "C2/m", "property": "effective masses", "method": {"name": "r²SCAN+rVV10 without spin–orbit coupling or phonons, as the bare bands' conductivity masses, averaged over each edge's carriers at 300 K", "program": "The DFT code and BoltzTraP2 26.3.1", "known_error": "Without spin–orbit coupling, masses in compounds of Tl, Pb, Bi, Po or At can be far off, and in our tests on two lead chalcogenides were about four times the measured ones or more."}, "notes": ["A carrier's mass is the harmonic mean over directions.", "The distance to the next band is the least at one k-point, among the states within 0.1 eV of the edge.", "Spin–orbit coupling on its heavy atoms can change the masses markedly.", "Coordinates of k are in the reciprocal axes of the conventional cell.", "The remaining notes are on the crystal's structure and ground state.", "Without spin–orbit coupling, the gap in r²SCAN+rVV10 of a halide of Tl or Pb is typically about 10% too narrow.", "With spin–orbit coupling a gap in r²SCAN+rVV10 is usually too narrow, so it needn't be nearer the real one than the gap without."], "structure": {"cell": {"a": 8.532, "b": 13.721, "c": 7.676, "beta": 110.33}, "sites": [["Rb", "4g", 0, 0.3422, 0], ["Tl", "4h", 0, 0.1822, 0.5], ["Sn", "2a", 0, 0, 0], ["Br", "4i", 0.2024, 0, 0.7497], ["Br", "8j", 0.2277, 0.1524, 0.2352]], "relaxed_in": "r²SCAN+rVV10", "starting_structure": "a calculated one from the Alexandria database"}, "values": {"electron_mass_mₑ": 0.51, "electron_masses_by_direction_mₑ": {"along b": 0.38, "at 13° from the normal to the ab plane": 0.39, "at 13° from a": 1.6}, "electron_density_of_states_mass_mₑ": 0.6, "effective_density_of_conduction_states_at_300_K_per_cm3": 1.2e+19, "conduction_bottom_at": "zone-boundary point k = (0, 1, 0)", "distance_to_the_next_conduction_band_eV": 0.43, "hole_mass_mₑ": 1.9, "hole_masses_by_direction_mₑ": {"along [101]": 0.69, "along b": 11, "at 6° from [10−1]": 39}, "hole_density_of_states_mass_mₑ": 6.5, "effective_density_of_valence_states_at_300_K_per_cm3": 4.2e+20, "valence_top_at": "near k = (0, 0.5, 0)", "distance_to_the_next_valence_band_eV": 0.68}, "ground_state": {"method": "r²SCAN+rVV10", "program": "dft", "energy_above_hull_meV_per_atom": 59, "magnetic_order": "none"}, "run_times": {"this_property": ["r²SCAN+rVV10 single point with band energies, 6 runs (11 atoms, 3×3×3 k-mesh): from 11 s (bands at 46 k-points) to 36 s (bands at 320 k-points) on 16 vCPUs (Intel Xeon), summing to 2.1 min.", "r²SCAN+rVV10 single point with band energies (11 atoms, 3×3×3 k-mesh, bands at 1 k-point): 9 s on 4 vCPUs (Intel Xeon).", "BoltzTraP2, band interpolation and Boltzmann transport (11 atoms, 3 bands, 596 irreducible k-points): 19 s on 4 vCPUs (AMD EPYC).", "Together these used 36 vCPU-minutes."]}}